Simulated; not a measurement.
{"step": "IrO(EtCp)* → IrO* + (EtCp)*", "abbreviations": {"EtCp": "ethylcyclopentadienyl, C7H9"}, "face": "Ir(211)", "about": "Part of a network of reactions for the thermal atomic layer deposition of Ir on itself. The slab was cut from the crystal at rev-vdW-DF2's lattice (a = 3.859 Å), and is 8.5 Å thick, with its lowest 50% of atoms held. It has (111) terraces three atoms wide, between (100) steps. In rev-vdW-DF2's tests of this slab with Cl, CO and an adatom, a finer k-mesh than the energies' moved an energy of adsorption by up to 0.008 eV (0.4%), a wider cell (where the site was the same) by 0.009 eV (0.5%), and more held layers by 0.02 eV (1.2%), where the percentages are of those energies' mean size.", "method": "Plane-wave PAW DFT in our DFT code. rev-vdW-DF2 made the structures and vibrations, from starts that learned potentials proposed, and r²SCAN+rVV10, optB88-vdW and RPBE are single points on those structures. optB88-vdW is close kin to rev-vdW-DF2, so their agreement shows little, and RPBE has no dispersion, so it binds large fragments too weakly. A star marks what is adsorbed. Each fragment is alone in its cell on a clean face, where a film that grows is crowded and rough. Energies are electronic, with no zero-point energy unless they say so. The slab is Ir72, with its lowest 36 atoms held, in a cell of 1.09 nm² by 25 Å, with a dipole correction. Its k-mesh is 2×2 shifted for structures and 3×3 shifted for energies, which are extrapolated from a Gaussian smearing of 0.2 eV. Each energy had a search for lower electronic states. rev-vdW-DF2's also tested for a magnet, and the other methods have spin only where it found one. Wavenumbers are with the slab held still, so by the reduced mass the stretch of a bond to one of its atoms is too low, by up to about half where that atom is much the lighter. Reactants and products are each at their lowest found, and apart, from runs that aren't among those timed here. Atoms count as bonded within 1.22 times the sum of their covalent radii plus 0.1 Å, and hollows of different stacking aren't told apart.", "search": "The learned potential PET-MAD began 32 scans, and refined the lowest, which it also tried at 24 other places. Another learned potential climbed from 32 copies of the lowest tops. DFT tried 4 of the lowest paths, and a lower one may exist. Moves between sites and conformers are taken to be faster than the step. One calculator jumped between all these structures, which is the likely cause of any warning on its trajectory's energy.", "known_errors": ["Against 15 barriers of small molecules on Ru, Rh, Ir and NiAl, derived from measurements (three are those of functionals that match molecular beams, one of them RPBE), the mean absolute error was 0.41 eV (46% of the mean size) in rev-vdW-DF2, 0.50 (55%) in r²SCAN+rVV10, 0.35 (39%) in optB88-vdW and 0.16 (18%) in RPBE. On average rev-vdW-DF2 put the 7 from the gas 0.56 eV (77%) too low, the 5 splittings on the surface 0.29 eV (31%) too low and the 3 recombinations 0.28 eV (22%) too high. In rev-vdW-DF2, 29 differences between them of over 0.2 eV (0.87 on average) were 58% off, and 86% had the right sign. So rev-vdW-DF2 missed our pass mark (0.2 eV and 25%, with differences under 50% off and 85% right in sign). RPBE met it. Trends between faces are barely tested. No measured case had a halogen, a precursor or a large ligand, or was on Mo or a silicide.", "In all 26 whole reactions that were checked against tabulated enthalpies (of metal halides, carbonyls and RuO₄), all four methods put the way from the gaseous precursor to the film too far uphill, by a mean 1.6 to 1.9 eV a molecule (47% to 57% of the mean size). Their spread doesn't show this error, and how it's shared among the steps is unknown.", "A random 162 steps were searched again on PET-MAD alone, about three times as hard and from another seed. In rev-vdW-DF2 its top was over 0.1 eV lower (about 14% of a typical barrier) in 24, and that much higher in 11. Only 10 of the lower ones were converged saddles that lead to the products, and those were at most 0.5 eV lower.", "As a test of the program alone, VASP made r²SCAN+rVV10 single points on the same structures for 1099 steps of smaller fragments without spin. Its barriers differed from our DFT code's by a mean 0.004 eV (0.6% of their mean size), and by at most 0.03."], "outcome": "On the lowest proposed path DFT found no saddle, and its start relaxed straight to the products. The top is no stationary point: DFT relaxed it with its reacting coordinates held where PET-MAD's path was highest, and with springs on any other bond within the adsorbate that was about to part.", "top_above_the_reactants_eV": {"optB88-vdW": 0.16, "RPBE": 0.24}, "reaction_energy_eV": {"rev-vdW-DF2": -1.0, "r²SCAN+rVV10": -0.99, "optB88-vdW": -0.98, "RPBE": -1.23, "range": "0.25 eV, 24% of their mean size (0.02 eV without RPBE)", "signs": "agree"}, "rates": {"about": "By transition-state theory, at kT/h over the highest in free energy of the top and the two sides, with no tunnelling, diffusion or count of equivalent paths. Where two fragments meet, a constant is per site, and is to be multiplied by both coverages. The adsorbate's atoms vibrate harmonically on a rigid slab, with imaginary modes and those under 50 cm⁻¹ raised to that, which understates the entropy of what is loosely bound.", "°C": [200, 300, 400], "forward": {"rev-vdW-DF2_zero_point_change_to_the_top_eV": -0.1, "rev-vdW-DF2_prefactor_over_the_top_at_300_°C_per_s": "2.6e+12", "log10_rate_constant_per_s": {"rev-vdW-DF2": [12.2, 12.3, 12.3], "r²SCAN+rVV10": [12.2, 12.3, 12.3], "optB88-vdW": [11.7, 11.8, 11.9], "RPBE": [10.8, 11.1, 11.4], "range": [1.4, 1.2, 0.9], "range_without_RPBE": [0.5, 0.5, 0.4]}}, "backward": {"rev-vdW-DF2_zero_point_change_to_the_top_eV": -0.09, "rev-vdW-DF2_prefactor_over_the_top_at_300_°C_per_s": "1.2e+12", "log10_rate_constant_per_s": {"rev-vdW-DF2": [1.2, 3.1, 4.5], "r²SCAN+rVV10": [1.3, 3.2, 4.5], "optB88-vdW": [0.9, 2.9, 4.3], "RPBE": [-2.6, 0.0, 1.8], "range": [3.9, 3.2, 2.7], "range_without_RPBE": [0.4, 0.3, 0.2]}}}, "in_rev-vdW-DF2": {"apart": {"IrO(EtCp)*": "Ir to 5 Ir; C to 1 Ir (×4); O to 1 Ir", "IrO*": "Ir to 5 Ir", "(EtCp)*": "C to 1 Ir (×5)"}, "along_the_path": {"top": {"eV_against_the_top_on_the_structures_mesh": 0.0, "parting_Ir1–C10_Å": 2.34, "bonded": "Ir to 5 Ir; C to 1 Ir (×4); O to 1 Ir"}, "after": {"eV_against_the_top_on_the_structures_mesh": -0.55, "parting_Ir1–C10_Å": 3.03, "bonded": "Ir to 5 Ir; C to 1 Ir (×5); O to 1 Ir"}}, "at_the_top": {"bonds_to_the_slab_Å": {"Ir1–Ir(s)": [2.61, 2.62, 2.62, 2.76, 2.83], "C9–Ir(s)": [2.22], "C12–Ir(s)": [2.19], "C14–Ir(s)": [2.19], "C16–Ir(s)": [2.19], "O18–Ir(s)": [1.95]}, "own_bonds_Å": {"C2–C6": 1.52, "C6–C9": 1.51, "Ir1–C10": 2.34, "C9–C10": 1.53, "C10–C12": 1.52, "C12–C14": 1.44, "C9–C16": 1.45, "C14–C16": 1.47, "Ir1–O18": 1.92}, "bader_charge_e": -0.56, "bader_charges_e": {"Ir1": 0.37, "C2": 0.02, "C6": 0.06, "C9": -0.07, "C10": -0.17, "C12": -0.09, "C14": -0.09, "C16": -0.1, "O18": -0.76}, "work_function_eV": {"clean": 5.53, "with_it": 4.48}, "d_band_centre_of_the_bonded_atoms_when_clean_eV": -2.05, "largest_move_of_a_slab_atom_Å": 0.13, "wavenumbers_cm-1": "67i 80 87 116 124 143 144 160 187 202 245 272 370 384 394 452 482 558 563 610 734 739 780 786 817 864 918 924 955 964 995 1033 1040 1079 1152 1176 1225 1274 1307 1311 1327 1362 1365 1407 1424 2589 2753 2864 2889 2969 3035 3076 3085 3097", "structure_Å": "Ir1 0.00 0.00 0.82; C2 5.02 0.40 2.94; H3 5.67 0.72 2.07; H4 5.20 1.16 3.72; H5 5.42 -0.56 3.28; C6 3.55 0.30 2.56; H7 3.40 -0.56 1.87; H8 2.97 0.05 3.47; C9 2.93 1.54 1.96; C10 1.41 1.57 1.83; H11 0.96 1.04 2.72; C12 1.06 3.04 1.90; H13 0.07 3.35 2.22; C14 2.25 3.81 2.17; H15 2.27 4.77 2.69; C16 3.40 2.89 2.18; H17 4.33 3.13 2.70; O18 -1.64 -0.34 1.76; Ir(s) -1.05 0.83 -1.44; Ir(s) 1.13 -0.96 -1.34; Ir(s) 1.39 1.60 -0.71; Ir(s) -0.30 -2.70 0.04; Ir(s) -2.48 -0.98 0.12; Ir(s) 3.80 2.37 0.09; Ir(s) 1.66 4.12 0.08"}}, "notes": ["Another path has a saddle in rev-vdW-DF2, at +0.60 eV from this top."], "notes_on_the_results": {"doubts": ["IrO(EtCp)* has a ring that lies on the slab, and holds its Ir by only one carbon, so it's well on the way to splitting."]}, "run_times": ["a search for a fragment's poses with the learned potential PET-MAD (90 atoms): 907 s on 16 vCPUs (AMD EPYC).", "a search for a step's saddles with the learned potential PET-MAD (90 atoms): 1,337 s on 16 vCPUs (AMD EPYC).", "rev-vdW-DF2 search for a saddle and its ends in our DFT code, with the learned potential PET-MAD choosing the steps, 2 runs (90 atoms): 666 to 1,274 s each on 16 vCPUs (AMD EPYC, Intel Xeon).", "rev-vdW-DF2 relaxation of a slab in our DFT code (72 atoms): 37 s on 16 vCPUs (AMD EPYC).", "rev-vdW-DF2 single point on a slab in our DFT code, with a search for lower electronic states, 3 runs (72 to 90 atoms): 23 to 314 s each on 16 vCPUs (AMD EPYC).", "r²SCAN+rVV10 single point on a slab in our DFT code, with a search for lower electronic states, 2 runs (72 to 90 atoms): 120 to 204 s each on 16 vCPUs (AMD EPYC).", "optB88-vdW single point on a slab in our DFT code, with a search for lower electronic states, 2 runs (72 to 90 atoms): 48 to 94 s each on 16 vCPUs (AMD EPYC, Intel Xeon).", "RPBE single point on a slab in our DFT code, with a search for lower electronic states, 2 runs (72 to 90 atoms): 37 to 243 s each on 16 vCPUs (AMD EPYC, Intel Xeon).", "searches for saddles and their ends with a learned potential, and not DFT (90 atoms): 35 s on one shared H100.", "rev-vdW-DF2 force constants of an adsorbate by finite differences in our DFT code, 3 runs (90 atoms): 954 to 2,067 s each on 16 vCPUs (Intel Xeon)."]}